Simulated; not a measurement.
{"formula": "CdAl4P4Se", "space_group": "R3m", "property": "Seebeck coefficient against doping and temperature", "of": {"carriers": "electrons"}, "method": {"name": "Boltzmann equation at a constant relaxation time, on HSE06's bands with spin–orbit coupling, as our own script fitted them to its levels and r²SCAN's", "program": "The DFT code and BoltzTraP2 26.3.1", "known_error": "In our only tests with gaps over 1 eV in r²SCAN, on three oxides and TiCoSb, whose gaps reach 2.2 eV, it fell short of all 14 measured coefficients, typically by a third. Our checks add no k-points between the lines that a note describes, so a value can occasionally be off by several times what they show, above all where many bands cross near an edge, as in a supercell."}, "notes": ["Each mass is that of one parabolic band with as many electrons and the same conductivity or Seebeck coefficient.", "The values without an axis are for grains of all orientations side by side.", "While one sign of carrier conducts, the coefficient depends on how the relaxation time changes with energy, and not on its length. The second set of values has scattering in proportion to the density of states, which in doped crystals missed measurements by more, nearly always falling short, and sometimes had the wrong sign.", "The highest power factor is sought among the dopings of 10¹⁷ to 10²¹ per cm³ that give the coefficient the carriers' own sign, and leave the Fermi level within 0.5 eV of the gap.", "Doping only moves the Fermi level in the static crystal's bands, which is crude at 10²¹ per cm³. Phonon drag and polarons are left out, and whether the crystal can be so doped or so heated isn't calculated.", "The remaining notes are on the crystal's structure and ground state.", "The gap in r²SCAN is typically 20 to 30% too narrow, by our tests."], "structure": {"cell": {"a": 3.923, "c": 49.153}, "sites": [["Cd", "3a", 0, 0, 0], ["Al", "3a", 0, 0, 0.1938], ["Al", "3a", 0, 0, 0.3992], ["Al", "3a", 0, 0, 0.5909], ["Al", "3a", 0, 0, 0.7965], ["P", "3a", 0, 0, 0.0507], ["P", "3a", 0, 0, 0.2423], ["P", "3a", 0, 0, 0.4477], ["P", "3a", 0, 0, 0.845], ["Se", "3a", 0, 0, 0.6396]], "relaxed_in": "r²SCAN", "starting_structure": "a calculated one, made by putting other elements into a structure from the Materials Project or the Crystallography Open Database and relaxing it with the learned potential PET-OMat"}, "values": {"net_doping_per_cm3": [1e+18, 1e+19, 1e+20, 1e+21], "seebeck_coefficient_microvolt_per_K": {"300 K": [-471, -276, -110, -23], "600 K": [-563, -366, -179, -47], "900 K": [-614, -416, -224, -71]}, "seebeck_coefficient_with_scattering_by_density_of_states_microvolt_per_K": {"300 K": [-419, -226, -69, -18], "600 K": [-511, -314, -136, -33], "900 K": [-568, -370, -184, -45]}, "seebeck_coefficient_by_axis_microvolt_per_K": {"a": {"300 K": [-475, -281, -115, -22], "600 K": [-570, -373, -187, -45], "900 K": [-621, -423, -230, -69]}, "c": {"300 K": [-458, -262, -88, -30], "600 K": [-534, -336, -147, -58], "900 K": [-584, -386, -196, -87]}}, "conductivity_over_relaxation_time_1e18_per_ohm_m_s": {"300 K": [0.077, 0.76, 7.2, 53], "600 K": [0.07, 0.7, 6.6, 53], "900 K": [0.065, 0.65, 6.3, 52]}, "conductivity_over_relaxation_time_by_axis_1e18_per_ohm_m_s": {"a": {"300 K": [0.087, 0.86, 8.4, 70], "600 K": [0.083, 0.83, 8.1, 69], "900 K": [0.08, 0.79, 7.8, 68]}, "c": {"300 K": [0.057, 0.56, 4.7, 19], "600 K": [0.044, 0.43, 3.7, 20], "900 K": [0.035, 0.35, 3.1, 21]}}, "undoped_seebeck_coefficient_microvolt_per_K": {"900 K": -698}, "undoped_seebeck_coefficient_with_scattering_by_density_of_states_microvolt_per_K": {"900 K": -744}, "undoped_seebeck_coefficient_by_axis_microvolt_per_K": {"a": {"900 K": -618}, "c": {"900 K": -1173}}, "undoped_conductivity_over_relaxation_time_1e18_per_ohm_m_s": {"900 K": 1e-05}, "undoped_conductivity_over_relaxation_time_by_axis_1e18_per_ohm_m_s": {"a": {"900 K": 1.3e-05}, "c": {"900 K": 4.5e-06}}, "undoped_carriers_of_each_sign_per_cm3": {"900 K": 120000000000000.0}, "fermi_level_above_the_conduction_band_bottom_eV": {"300 K": [-0.08, -0.01, 0.08, 0.38], "600 K": [-0.21, -0.09, 0.05, 0.38], "900 K": [-0.37, -0.19, 0.01, 0.37]}, "conductivity_mass_in_electron_masses": {"300 K": [0.37, 0.37, 0.39, 0.53], "600 K": [0.4, 0.41, 0.42, 0.53], "900 K": [0.44, 0.44, 0.45, 0.54]}, "seebeck_mass_in_electron_masses": {"300 K": [0.84, 0.84, 0.87, 0.77], "600 K": [0.86, 0.86, 0.86, 0.78], "900 K": [0.85, 0.85, 0.85, 0.82]}, "highest_power_factor_over_relaxation_time_1e10_W_per_m_K2_s": {"300 K": 8.8, "600 K": 22, "900 K": 36}, "doping_at_that_power_factor_per_cm3": {"300 K": 7e+19, "600 K": 2e+20, "900 K": 3e+20}, "seebeck_coefficient_at_that_power_factor_microvolt_per_K": {"300 K": -133, "600 K": -149, "900 K": -154}, "gap_of_these_bands_eV": 2.15}, "ground_state": {"method": "r²SCAN", "program": "dft", "energy_above_hull_meV_per_atom": 32, "magnetic_order": "none"}, "notes_on_the_results": {"notes": ["The bands are r²SCAN's, corrected by a fit to HSE06's own levels at 51 k-points. Near the edges the fit misses a point that is left out of it by about 1 meV, on average.", "The bands have a gap of 2.15 eV, against a gap of 1.77 eV in r²SCAN with spin–orbit coupling.", "The sums count the calculated bands' states within 1.2 eV of the band edges, with BoltzTraP2's limit on the Fermi function's argument (fd._FD_XMAX) set to 60. For the second set, our script finds the mean squared velocity at each energy in bins of 0.005 meV, on up to eight randomly shifted k-meshes.", "BoltzTraP2 interpolated the bands from 606 k-points that symmetry leaves distinct, and misses further points near the edges by about 1 meV. The crystal's lattice planes lie up to 16.4 Å apart, so each k-point near a band edge was put on a line of 16 across the zone, at right angles to those planes. As a check, the sums were repeated with lines of half as many, and with a Fourier series that is smoother from one line to the next, each time with other random shifts. That changes the given tables of Seebeck coefficients and conductivities by 1% or less, with a coefficient's size taken as at least 86 μV/K and at most 500.", "The undoped values hang on the gap, and the coefficient above all on the assumption that electrons and holes have the same relaxation time. At 900 K they hold only for a perfect crystal, since a real one's defects can outnumber so few carriers. At 300 and 600 K so few carriers cross the gap that they aren't given."]}, "run_times": {"this_property": ["r²SCAN+SOC single point with band energies, 3 runs (10 atoms, 49 k-points): from 10 s (bands at 28 k-points) to 27 s (bands at 89 k-points) on 16 vCPUs (AMD EPYC), summing to 62 s.", "r²SCAN+SOC single point with band energies, 2 runs (10 atoms, 49 k-points, bands at 5 k-points): 14 to 15 s each on 4 vCPUs (AMD EPYC).", "Gaussian-process model of a hybrid's correction to the bands, 3 runs: 1 to 2 s each on 4 vCPUs (AMD EPYC), summing to 5 s.", "HSE06+SOC single point with band energies, 2 runs (10 atoms, 25 k-points, light settings): 3.3 min (bands at 20 k-points) and 4.2 min (bands at 26 k-points) on 16 vCPUs (AMD EPYC).", "r²SCAN+SOC single point with band energies, 3 runs (10 atoms, 49 k-points): from 36 s (bands at 144 k-points) to 2.1 min (bands at 145 k-points) on 16 vCPUs (Intel Xeon), summing to 3.4 min.", "BoltzTraP2, band interpolation and Boltzmann transport, 3 runs (10 atoms, 28 bands): from 22 s (310 irreducible k-points) to 49 s (606 irreducible k-points) on 4 vCPUs (AMD EPYC), summing to 1.8 min.", "Together these used 3.3 vCPU-hours."]}}